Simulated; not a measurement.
{"fragment": "PFO", "formula": "POF", "face": "Rh(211)", "about": "Part of a network of reactions for the thermal atomic layer deposition of Rh on itself. The slab was cut from the crystal at rev-vdW-DF2's lattice (a = 3.811 Å), and is 8.4 Å thick, with its lowest 50% of atoms held. It has (111) terraces three atoms wide, between (100) steps. In rev-vdW-DF2's tests of this slab with Cl, CO and an adatom, a finer k-mesh than the energies' moved an energy of adsorption by up to 0.02 eV (1.3%), a wider cell (where the site was the same) by 0.006 eV (0.4%), and more held layers by 0.03 eV (1.7%), where the percentages are of those energies' mean size. The clean slab has no moment in rev-vdW-DF2, but r²SCAN+rVV10 has a magnetic state that is 2 meV an atom lower, which isn't used.", "method": "Plane-wave PAW DFT. rev-vdW-DF2 made the structures and vibrations, from starts that learned potentials proposed, and r²SCAN+rVV10, optB88-vdW and RPBE are single points on those structures. optB88-vdW is close kin to rev-vdW-DF2, so their agreement shows little, and RPBE has no dispersion, so it binds large fragments too weakly. A star marks what is adsorbed. Each fragment is alone in its cell on a clean face, where a film that grows is crowded and rough. Energies are electronic, with no zero-point energy unless they say so. The slab is Rh72, with its lowest 36 atoms held, in a cell of 1.07 nm² by 25 Å, with a dipole correction. Its k-mesh is 2×2 shifted for structures and 3×3 for energies, which are extrapolated from a Gaussian smearing of 0.2 eV. Each energy had a search for lower electronic states. rev-vdW-DF2's also tested for a magnet, and the other methods have spin only where it found one. Free molecules and solids were relaxed in rev-vdW-DF2 too, in cells and meshes of their own, and each method has one cutoff for them and the slab. Atoms count as bonded within 1.22 times the sum of their covalent radii plus 0.1 Å, and hollows of different stacking aren't told apart. Wavenumbers are with the slab held still, so by the reduced mass the stretch of a bond to one of its atoms is too low, by up to about half where that atom is much the lighter.", "search": "The learned potential PET-MAD relaxed 112 starts, which were made by docking it at random sites. It then tried 64 changes to the lowest. Another learned potential relaxed 144 more starts. DFT relaxed 5 of the proposed structures.", "known_errors": ["Against 9 binding energies of H, O and small molecules on Ru, Rh and Ir, derived from measurements, the mean absolute error was 0.33 eV (29% of the mean size) in rev-vdW-DF2, 0.49 (43%) in r²SCAN+rVV10, 0.33 (29%) in optB88-vdW and 0.29 (25%) in RPBE. In rev-vdW-DF2, all of them were too strong. RPBE's error is mostly that of NH₃ and two alkanes, which it binds too weakly or not at all. In rev-vdW-DF2, 7 differences between them of over 0.2 eV (0.61 on average) were 25% off, and 100% had the right sign. So rev-vdW-DF2 missed our pass mark (0.2 eV and 25%, with differences under 50% off and 85% right in sign). Trends between faces are barely tested. No measured case had a halogen, a precursor or a large ligand, or was on Mo or a compound.", "A random 75 early fragments were searched again, about three times as hard and from another seed. In rev-vdW-DF2 that found a state over 0.1 eV lower (3% of a mean formation energy) in 6 of them, by at most 0.8 eV. The larger ones among them had had about 50 to 65 starts on PET-MAD, where later ones have 112."], "first_starts_that_became_something_else_on_PET-MAD": {"PF* + O*": 2, "PO* + F*": 2}, "formation_energy_eV": {"reaction": "H2O(g) + PH3(g) + HF(g) → PFO* + 3 H2(g)", "rev-vdW-DF2": -2.8, "r²SCAN+rVV10": -3.17, "optB88-vdW": -2.83, "RPBE": -1.74, "range": "1.43 eV, 54% of their mean size (0.37 eV without RPBE)", "signs": "agree"}, "in_rev-vdW-DF2": {"bonded": "O to 1 Rh; P to 4 Rh", "bonds_to_the_slab_Å": {"O1–Rh(s)": [2.12], "P2–Rh(s)": [2.24, 2.26, 2.83, 2.92]}, "own_bonds_Å": {"O1–P2": 1.57, "P2–F3": 1.6}, "bader_charge_e": -0.28, "bader_charges_e": {"O1": -1.27, "P2": 1.79, "F3": -0.8}, "work_function_eV": {"clean": 5.15, "with_it": 5.42}, "d_band_centre_of_the_bonded_atoms_when_clean_eV": -1.76, "largest_move_of_a_slab_atom_Å": 0.15, "wavenumbers_cm-1": "69 115 156 183 257 283 479 750 866", "poses_and_their_eV_above_it_on_the_structures_mesh": [["O to 1 Rh; P to 4 Rh", 0.0], ["O to 2 Rh; P to 5 Rh", 0.1], ["O to 1 Rh; P to 3 Rh", 0.15], ["O to 1 Rh; P to 4 Rh", 0.18]], "structure_Å": "O1 0.00 0.00 1.33; P2 0.09 1.42 0.68; F3 -0.43 2.32 1.91; Rh(s) -0.13 -1.69 0.06; Rh(s) -0.89 1.72 -1.31; Rh(s) 1.28 -0.01 -1.45; Rh(s) 1.61 2.53 -0.58; Rh(s) -2.34 -0.06 0.04"}, "run_times": ["a search for a fragment's poses with the learned potential PET-MAD (75 atoms): 487 s on 16 vCPUs (AMD EPYC).", "relaxations with a learned potential, and not DFT (75 atoms): 15 s on one shared H100.", "rev-vdW-DF2 relaxation of a slab, 6 runs (72 to 75 atoms): 34 to 236 s each on 16 vCPUs (AMD EPYC, Intel Xeon).", "rev-vdW-DF2 single point on a slab, with a search for lower electronic states, 4 runs (72 to 75 atoms): 25 to 1,194 s each on 16 vCPUs (AMD EPYC, Intel Xeon).", "r²SCAN+rVV10 single point on a slab, with a search for lower electronic states, 2 runs (72 to 75 atoms): 122 to 381 s each on 16 vCPUs (AMD EPYC, Intel Xeon).", "optB88-vdW single point on a slab, with a search for lower electronic states, 2 runs (72 to 75 atoms): 38 to 57 s each on 16 vCPUs (AMD EPYC).", "RPBE single point on a slab, with a search for lower electronic states, 2 runs (72 to 75 atoms): 29 to 83 s each on 16 vCPUs (AMD EPYC, Intel Xeon).", "rev-vdW-DF2 force constants of an adsorbate by finite differences in the DFT code (75 atoms): 522 s on 16 vCPUs (AMD EPYC)."]}